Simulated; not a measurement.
{"formula": "Ni(C2H8N2)(C2O4)", "space_group": "C2/m", "property": "phonon spectrum", "method": {"name": "harmonic phonons by finite displacements in r²SCAN+rVV10", "program": "The DFT code for the forces and phonopy 4.13 for the interpolation, with our own scripts for the force constants and sums", "known_error": "In our tests of r²SCAN on magnetic insulators, mostly with a U, the highest optical frequency at Γ, without any longitudinal shift, was typically 1% from the measured one and at worst 35% (17 crystals), and the entropy, which lacks the spins' part, up to 22% too low (4)."}, "notes": ["The force constants are from frozen waves at 8 distinct wavevectors, on a superlattice that is at least 10 Å across.", "Its magnetic state has less symmetry than its space group, as has any distortion that comes with it, which can split modes, and where it makes two kinds of one named point, the softer is listed.", "The LO–TO splitting is from Born charges and ε∞ found by perturbation theory with PBEsol+U, on the crystal as relaxed in PBEsol+U, with a U of 6.2 eV on Ni, so the longitudinal modes and the highest frequency are less sure than the rest.", "The optical frequencies at Γ are without the shift of the longitudinal modes.", "The sums over the modes are given whether or not the crystal survives to each temperature, and leave out anharmonicity, thermal expansion and the spins' part.", "An instability between the calculated wavevectors could be missed, as could a weak one to a uniform strain.", "The Debye temperature is that of a Debye spectrum with the same mean frequency, and can lie far from the usual one, which rests on the sound waves.", "Wavevectors q are in the reciprocal axes of the conventional cell.", "The remaining notes are on the crystal's structure and ground state.", "Without a U, the gap in r²SCAN+rVV10 of a compound with moments on an open d shell can be several times too narrow.", "r²SCAN+rVV10 can choose the wrong magnetic order, or give one to a crystal that really has none."], "caution": "Some of these results are doubtful; see the notes after them.", "values": {"has_imaginary_modes": null, "highest_frequency_cm-1": 3485, "optical_frequencies_at_gamma_cm-1": [113, 137, 150, 160, 193, 211, 217, 220, 225, 259, 264, 268, 304, 319, 404, 453, 466, 501, 545, 594, 633, 646, 785, 820, 850, 902, 988, 991, 1029, 1072, 1108, 1115, 1195, 1324, 1344, 1347, 1379, 1395, 1410, 1452, 1494, 1507, 1599, 1636, 1643, 1644, 3058, 3074, 3113, 3135, 3400, 3403, 3472, 3474], "highest_longitudinal_frequency_at_gamma_cm-1": 3485, "frequencies_at_zone_boundary_cm-1": {"q = (1, 0, 0)": [31, 64, 86, 93, 145, 152, 175, 178, 194, 199, 218, 222, 263, 264, 277, 296, 322, 402, 463, 473, 513, 539, 594, 611, 669, 791, 811, 850, 903, 987, 999, 1031, 1072, 1107, 1122, 1194, 1328, 1342, 1353, 1377, 1402, 1404, 1451, 1501, 1508, 1594, 1632, 1645, 1656, 3059, 3074, 3113, 3135, 3400, 3409, 3472, 3474], "q = (1/2, 1/2, 0)": [50, 78, 90, 113, 118, 152, 165, 206, 209, 214, 217, 222, 262, 263, 264, 294, 329, 406, 440, 467, 514, 545, 594, 642, 642, 791, 811, 853, 902, 990, 998, 1032, 1072, 1106, 1124, 1192, 1327, 1343, 1351, 1382, 1397, 1407, 1451, 1495, 1509, 1602, 1622, 1642, 1656, 3059, 3074, 3113, 3135, 3400, 3403, 3472, 3477], "q = (0, 0, 1/2)": [54, 70, 110, 134, 134, 152, 153, 181, 189, 219, 235, 236, 258, 268, 269, 305, 318, 403, 460, 465, 512, 539, 605, 631, 647, 780, 809, 853, 903, 983, 989, 1031, 1071, 1107, 1121, 1187, 1326, 1343, 1351, 1382, 1395, 1408, 1450, 1493, 1505, 1612, 1631, 1644, 1720, 3059, 3074, 3114, 3135, 3401, 3403, 3472, 3474], "q = (1/2, 1/2, 1/2)": [60, 80, 117, 120, 149, 168, 169, 180, 188, 217, 223, 232, 232, 274, 275, 317, 321, 406, 442, 472, 512, 546, 606, 626, 651, 783, 809, 850, 902, 986, 1000, 1028, 1071, 1106, 1122, 1187, 1331, 1342, 1348, 1380, 1399, 1411, 1450, 1493, 1507, 1605, 1634, 1665, 1668, 3060, 3074, 3113, 3135, 3401, 3403, 3472, 3476], "q = (1, 0, 1/2)": [75, 94, 104, 130, 141, 148, 162, 167, 201, 210, 227, 237, 256, 263, 269, 309, 317, 412, 467, 468, 513, 539, 604, 625, 651, 784, 807, 852, 902, 983, 994, 1031, 1071, 1105, 1128, 1185, 1329, 1345, 1353, 1381, 1397, 1410, 1449, 1492, 1509, 1606, 1639, 1640, 1670, 3059, 3074, 3113, 3135, 3402, 3403, 3472, 3475]}, "dispersion_cm-1": {"(ζ, 0, 0)": {"ζ = 0": [0, 0, 0, 113, 137, 150, 160, 193, 211, 220, 225, 235, 259, 264, 268, 305, 320, 404, 461, 472, 501, 545, 594, 633, 646, 785, 820, 850, 902, 988, 991, 1039, 1072, 1108, 1131, 1195, 1324, 1345, 1347, 1379, 1395, 1410, 1452, 1494, 1508, 1599, 1636, 1643, 1644, 3058, 3074, 3113, 3135, 3401, 3403, 3472, 3475], "ζ = 1/2*": [47, 70, 92, 112, 135, 140, 165, 203, 208, 217, 217, 222, 260, 262, 265, 294, 328, 405, 440, 470, 515, 546, 593, 628, 651, 788, 810, 853, 902, 991, 998, 1034, 1071, 1107, 1128, 1194, 1327, 1343, 1349, 1382, 1397, 1406, 1452, 1495, 1509, 1597, 1633, 1640, 1653, 3059, 3074, 3113, 3135, 3400, 3405, 3472, 3475], "ζ = 1": [31, 64, 86, 93, 145, 152, 175, 178, 194, 199, 218, 222, 263, 264, 277, 296, 322, 402, 463, 473, 513, 539, 594, 611, 669, 791, 811, 850, 903, 987, 999, 1031, 1072, 1107, 1122, 1194, 1328, 1342, 1353, 1377, 1402, 1404, 1451, 1501, 1508, 1594, 1632, 1645, 1656, 3059, 3074, 3113, 3135, 3400, 3409, 3472, 3474]}, "(0, ζ, 0)": {"ζ = 0": [0, 0, 0, 113, 137, 151, 160, 193, 211, 217, 223, 237, 264, 268, 272, 304, 319, 404, 453, 466, 501, 545, 594, 633, 654, 799, 820, 850, 902, 988, 991, 1029, 1072, 1108, 1115, 1195, 1324, 1344, 1360, 1379, 1395, 1411, 1452, 1494, 1507, 1599, 1636, 1643, 1644, 3058, 3074, 3113, 3135, 3402, 3403, 3472, 3485], "ζ = 1/2": [4, 27, 85, 109, 142, 146, 168, 185, 200, 218, 220, 223, 263, 263, 273, 301, 321, 404, 458, 468, 507, 541, 594, 623, 662, 795, 816, 850, 902, 988, 994, 1030, 1072, 1107, 1119, 1194, 1326, 1343, 1357, 1378, 1398, 1409, 1451, 1498, 1508, 1601, 1621, 1644, 1657, 3059, 3074, 3113, 3135, 3400, 3406, 3472, 3479], "ζ = 1": [31, 64, 86, 93, 145, 152, 175, 178, 194, 199, 218, 222, 263, 264, 277, 296, 322, 402, 463, 473, 513, 539, 594, 611, 669, 791, 811, 850, 903, 987, 999, 1031, 1072, 1107, 1122, 1194, 1328, 1342, 1353, 1377, 1402, 1404, 1451, 1501, 1508, 1594, 1632, 1645, 1656, 3059, 3074, 3113, 3135, 3400, 3409, 3472, 3474]}, "(0, 0, ζ)": {"ζ = 0": [0, 0, 0, 113, 137, 150, 160, 193, 211, 218, 220, 225, 259, 264, 268, 304, 343, 409, 462, 466, 501, 545, 594, 633, 646, 785, 820, 850, 902, 988, 991, 1030, 1072, 1108, 1115, 1195, 1324, 1344, 1347, 1379, 1395, 1411, 1452, 1494, 1507, 1611, 1636, 1644, 1713, 3058, 3074, 3113, 3135, 3402, 3403, 3472, 3475], "ζ = 1/4*": [26, 36, 109, 120, 135, 151, 169, 176, 195, 208, 223, 234, 242, 266, 300, 301, 325, 406, 461, 465, 507, 542, 600, 631, 647, 783, 814, 852, 902, 985, 990, 1031, 1071, 1107, 1118, 1191, 1326, 1344, 1348, 1380, 1395, 1410, 1451, 1494, 1506, 1611, 1638, 1640, 1717, 3059, 3074, 3113, 3135, 3401, 3403, 3472, 3475], "ζ = 1/2": [54, 70, 110, 134, 134, 152, 153, 181, 189, 219, 235, 236, 258, 268, 269, 305, 318, 403, 460, 465, 512, 539, 605, 631, 647, 780, 809, 853, 903, 983, 989, 1031, 1071, 1107, 1121, 1187, 1326, 1343, 1351, 1382, 1395, 1408, 1450, 1493, 1505, 1612, 1631, 1644, 1720, 3059, 3074, 3114, 3135, 3401, 3403, 3472, 3474]}}, "density_of_states": {"bin_width_cm-1": 200, "percent_of_modes": [15, 14, 10, 6, 9, 9, 9, 7, 7, 0, 0, 0, 0, 0, 0, 7, 0, 7]}, "mean_frequency_cm-1": 1118, "mean_frequency_by_element_cm-1": {"N": 652, "H": 1761, "Ni": 221, "C": 893, "O": 515}, "debye_temperature_of_the_mean_frequency_K": 2145, "widest_gap_cm-1": 1338, "branch_groups": [{"branches": 17, "range_cm-1": [0, 346], "kinetic_energy_percent": {"O": 35, "C": 20, "Ni": 17, "N": 16, "H": 11}}, {"branches": 1, "range_cm-1": [401, 413], "kinetic_energy_percent": {"O": 92}}, {"branches": 2, "range_cm-1": [439, 474], "kinetic_energy_percent": {"C": 45, "N": 26, "O": 16, "H": 11}}, {"branches": 1, "range_cm-1": [501, 517], "kinetic_energy_percent": {"O": 83, "C": 11}}, {"branches": 1, "range_cm-1": [539, 547], "kinetic_energy_percent": {"N": 61, "H": 21, "C": 11}}, {"branches": 3, "range_cm-1": [593, 669], "kinetic_energy_percent": {"H": 57, "O": 28}}, {"branches": 1, "range_cm-1": [780, 799], "kinetic_energy_percent": {"O": 75, "C": 23}}, {"branches": 1, "range_cm-1": [807, 820], "kinetic_energy_percent": {"H": 86, "C": 11}}, {"branches": 1, "range_cm-1": [850, 853], "kinetic_energy_percent": {"C": 87, "O": 11}}, {"branches": 1, "range_cm-1": [899, 904], "kinetic_energy_percent": {"O": 74, "C": 25}}, {"branches": 2, "range_cm-1": [983, 1004], "kinetic_energy_percent": {"H": 56, "C": 29, "N": 15}}, {"branches": 1, "range_cm-1": [1028, 1042], "kinetic_energy_percent": {"N": 50, "C": 38, "H": 12}}, {"branches": 1, "range_cm-1": [1071, 1072], "kinetic_energy_percent": {"C": 61, "H": 25, "N": 14}}, {"branches": 1, "range_cm-1": [1105, 1108], "kinetic_energy_percent": {"H": 99}}, {"branches": 1, "range_cm-1": [1115, 1133], "kinetic_energy_percent": {"H": 80, "C": 11}}, {"branches": 1, "range_cm-1": [1185, 1195], "kinetic_energy_percent": {"H": 55, "C": 31, "N": 14}}, {"branches": 1, "range_cm-1": [1324, 1331], "kinetic_energy_percent": {"H": 67, "C": 27}}, {"branches": 2, "range_cm-1": [1342, 1360], "kinetic_energy_percent": {"H": 43, "C": 29, "O": 25}}, {"branches": 1, "range_cm-1": [1377, 1382], "kinetic_energy_percent": {"H": 90}}, {"branches": 2, "range_cm-1": [1395, 1411], "kinetic_energy_percent": {"H": 78, "C": 17}}, {"branches": 1, "range_cm-1": [1449, 1452], "kinetic_energy_percent": {"C": 63, "O": 36}}, {"branches": 2, "range_cm-1": [1492, 1510], "kinetic_energy_percent": {"H": 93}}, {"branches": 1, "range_cm-1": [1594, 1612], "kinetic_energy_percent": {"H": 65, "C": 22}}, {"branches": 3, "range_cm-1": [1620, 1720], "kinetic_energy_percent": {"H": 41, "C": 41, "O": 15}}, {"branches": 1, "range_cm-1": [3058, 3060], "kinetic_energy_percent": {"H": 95}}, {"branches": 1, "range_cm-1": [3074, 3075], "kinetic_energy_percent": {"H": 95}}, {"branches": 1, "range_cm-1": [3113, 3114], "kinetic_energy_percent": {"H": 90}}, {"branches": 1, "range_cm-1": [3135, 3135], "kinetic_energy_percent": {"H": 90}}, {"branches": 2, "range_cm-1": [3400, 3409], "kinetic_energy_percent": {"H": 96}}, {"branches": 2, "range_cm-1": [3471, 3485], "kinetic_energy_percent": {"H": 92}}], "zero_point_energy_meV_per_atom": 207.9, "vibrational_free_energy_meV_per_atom": {"50 K": 208, "100 K": 207, "200 K": 202, "298 K": 193, "600 K": 145, "1000 K": 45}, "vibrational_entropy_J_per_K_mol_atoms": {"50 K": 0.8, "100 K": 2.8, "200 K": 6.9, "298 K": 10.5, "600 K": 19.5, "1000 K": 28.5}, "isochoric_heat_capacity_J_per_K_mol_atoms": {"50 K": 1.7, "100 K": 4.3, "200 K": 7.7, "298 K": 10.2, "600 K": 15.7, "1000 K": 19.5}, "isochoric_specific_heat_at_298_K_J_per_g_K": 0.936, "mean_on_site_force_constant_N_per_m": {"N": 769, "H": 254, "Ni": 220, "C": 851, "O": 427}, "rms_displacement_along_one_axis_at_298_K_Å": null, "rms_displacement_along_one_axis_at_0_K_Å": null, "rms_displacement_by_axis_at_298_K_Å": null}, "structure": {"cell": {"a": 7.516, "b": 8.234, "c": 5.368, "beta": 109.41}, "sites": [["N", "4i", 0.2968, 0, 0.1369], ["H", "8j", 0.1505, 0.3921, 0.1845], ["H", "8j", 0.1588, 0.4002, 0.746], ["Ni", "2a", 0, 0, 0], ["C", "4h", 0, 0.094, 0.5], ["C", "4i", 0.3931, 0, 0.9384], ["O", "8j", 0.0047, 0.1637, 0.2942]], "relaxed_in": "r²SCAN+rVV10", "starting_structure": "a measured one from the Crystallography Open Database"}, "ground_state": {"method": "r²SCAN+rVV10", "program": "dft", "energy_above_hull_meV_per_atom": 88, "magnetic_order": "antiferromagnetic"}, "notes_on_the_results": {"notes": ["No mode is imaginary at the wavevectors that were calculated. Between them the interpolation dips to 38i cm⁻¹ in a few modes, which is probably its own error. Calculated directly at q = (0, 1/2, 0), where it gave 38i, the lowest mode is 4 cm⁻¹.", "The zone's boundary is listed only where a wave doubles the cell. The softest mode there has 30% of its kinetic energy on O, 29% on Ni, 23% on C and 14% on N.", "The displacements are unsettled and may be far off, and the sums at 50 to 200 K are less sure than the rest, since they rest on the longest waves, which the interpolation makes too soft.", "A mode at Γ or on the zone's boundary is too soft, beside the calculation's noise, to be sure of its frequency or that it's real.", "The forces are those of its calculated antiferromagnetic order at 0 K.", "The dispersion's lines are in the reciprocal axes of the conventional cell, and run from Γ up to the wave that doubles the primitive cell. A point with * is interpolated, which is least sure for the lowest branches, and can make a real mode imaginary. At ζ = 0 the longitudinal modes have their shift for that direction. The moments make some equivalent directions unlike. Each line is only one of those, and its indices don't say which. Here the interpolation may well make the lowest modes too soft."]}, "run_times": {"this_property": ["r²SCAN+rVV10 single point, 306 runs (spin-polarised): from 9 s (38 atoms, 72 k-points) to 1.7 min (152 atoms, 24 k-points) on 16 vCPUs (AMD EPYC), summing to 2.5 h.", "PBEsol+U single point (38 atoms, 36 k-points, spin-polarised): 14 s on 4 vCPUs (AMD EPYC 9R45).", "PBEsol+U relaxation, 2 runs (38 atoms, spin-polarised): 4 s (140 k-points, 2 steps) and 8 s (36 k-points, 16 steps) on one H100 GPU.", "PBEsol+U relaxation (38 atoms, 36 k-points, spin-polarised, 2 steps): 22 s on 4 vCPUs (Intel Xeon 6975P-C).", "PBEsol+U single point with band energies, 3 runs (38 atoms, 140 k-points, spin-polarised): from 4 s (bands at 15 k-points) to 4 s (bands at 111 k-points) on one H100 GPU, summing to 11 s.", "PBEsol+U DFPT permittivity and Born charges with their ground state (38 atoms, 48 k-points, 192-point k-mesh for the field's response in a reduced basis, spin-polarised): 8.0 min on 16 vCPUs (AMD EPYC).", "phonopy, phonon spectrum and thermal properties from given force constants (19 atoms): 16 s on 4 vCPUs (AMD EPYC).", "phonopy, phonon density of states from given force constants (19 atoms): 7 s on 4 vCPUs (AMD EPYC).", "phonopy, phonon dispersion from given force constants (19 atoms): 1 s on 4 vCPUs (AMD EPYC).", "Together these used 43 vCPU-hours and 23 s of an H100."]}}